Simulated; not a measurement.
{"formula": "Ba5GaBr5", "space_group": "C2/m", "property": "relaxed structure and formation energy", "method": {"name": "r²SCAN+rVV10", "program": "dft"}, "notes": ["A learned potential took the relaxation's first steps, and DFT finished it. No distortion of lower symmetry was looked for, except any that an order of spins or orbitals brings, so the crystal may be unstable against one.", "The hull is built from a list of measured and predicted phases of these elements, in the same method. Most of those were relaxed by a learned potential and then loosely by DFT, which in a few left the potential's cell as it was.", "The states at the Fermi level are averaged over about 0.1 eV.", "A label such as Ba1 counts that element's sites, in the structure's order.", "The formation energy is relative to bcc Ba, α-Ga and solid Br₂.", "Our list of phases has no other structure of this formula, so none was compared."], "values": {"formation_energy_eV_per_atom": -1.8, "energy_above_hull_meV_per_atom": 45, "cohesive_energy_eV_per_atom": 3.76, "band_gap_eV": 0.0, "states_at_fermi_level_per_eV_per_atom": 0.22, "unenhanced_sommerfeld_coefficient_mJ_per_K2_per_mol_of_atoms": 0.52, "density_g_per_cm3": 4.25, "volume_Å3_per_atom": 41.03, "magnetic_order": "none", "dimensions_of_bonding": 3, "is_polar": false, "nearest_neighbours_Å": {"Ba–Ga": 3.22, "Ba–Br": 3.32}, "neighbours": {"Ba1": "2 Ga at 3.31 Å and 4 Br (2 at 3.45 and 2 at 3.49 Å)", "Ba2 and Ba3": "1 Ga at 3.22 Å and 5 Br at 3.32 to 3.41 Å", "Ga": "6 Ba (4 at 3.22 and 2 at 3.31 Å) [octahedron]", "Br1": "4 Ba (2 at 3.32 and 2 at 3.33 Å)", "Br2 and Br3": "5 Ba at 3.32 to 3.49 Å"}, "lowest_mixture_of_other_formulas": [{"formula": "Ba5GaBr4", "space_group": "I4/m", "share_of_atoms": 0.707, "formation_energy_eV_per_atom": -1.648, "structure_is_from": "Alexandria"}, {"formula": "BaBr2", "space_group": "Pnma", "share_of_atoms": 0.242, "formation_energy_eV_per_atom": -2.556, "structure_is_from": "the Materials Project"}, {"formula": "Ba2Ga2Br", "space_group": "R-3m", "share_of_atoms": 0.051, "formation_energy_eV_per_atom": -1.206, "structure_is_from": "Alexandria"}], "energy_above_that_mixture_meV_per_atom": 45}, "structure": {"cell": {"a": 15.079, "b": 6.621, "c": 9.544, "beta": 108.67}, "sites": [["Ba", "2a", 0, 0, 0], ["Ba", "4i", 0.3434, 0, 0.6787], ["Ba", "4i", 0.3437, 0, 0.1642], ["Ga", "2b", 0, 0.5, 0], ["Br", "2d", 0, 0.5, 0.5], ["Br", "4i", 0.1725, 0, 0.8342], ["Br", "4i", 0.1787, 0, 0.3392]], "relaxed_in": "r²SCAN+rVV10", "before_relaxation": {"source": "a calculated one from the Alexandria database", "space_group": "C2/m", "cell": {"a": 15.674, "b": 6.703, "c": 9.714, "beta": 108.53}, "sites": [["Ba", "2a", 0, 0, 0], ["Ba", "4i", 0.3458, 0, 0.684], ["Ba", "4i", 0.3501, 0, 0.1658], ["Ga", "2b", 0, 0.5, 0], ["Br", "2d", 0, 0.5, 0.5], ["Br", "4i", 0.179, 0, 0.8454], ["Br", "4i", 0.1865, 0, 0.3358]]}}, "notes_on_the_results": {"notes": ["Through its 4 Br, Ba1 shares edges with 2 Ba, and corners with 12 Ba (Ba–Br–Ba 85 to 179°). Through its 5 Br, Ba2 shares edges with 5 Ba, and corners with 9 Ba (Ba–Br–Ba 85 to 180°). Through its 5 Br, Ba3 shares edges with 6 Ba, and corners with 7 Ba (Ba–Br–Ba 85 to 180°). That count leaves out Ga.", "No moments survive from a start with parallel spins.", "It has no gap, as the valence and conduction bands overlap, by at least 0.24 eV."], "on_the_method": {"known_error": "On compounds with a large volume per atom in our tests, it missed measured formation enthalpies by 0.06 eV per atom and volumes by 1.7% on average. Its competing phases and elements may have used any of our builds. Put on one zero, their energies agreed within 0.13 meV per atom in nine of ten, but about one magnetic run in fifty ended in another state."}}, "run_times": {"relaxation_and_ground_state": ["The learned potential PET-MAD, first guess at the structure, which DFT may not use (11 atoms): 11 s on 4 vCPUs (AMD EPYC).", "r²SCAN+rVV10 single point, 2 runs (11 atoms): 21 s (36 k-points, light settings) and 45 s (30 k-points, spin-polarised) on 4 vCPUs (Intel Xeon).", "r²SCAN+rVV10 single point (11 atoms, 36 k-points, spin-polarised, light settings): 11 s on 16 vCPUs (Intel Xeon).", "r²SCAN+rVV10 relaxation, 2 runs (11 atoms): 20 s (100 k-points, 6 steps) and 27 s (240 k-points, 2 steps) on 16 vCPUs (Intel Xeon).", "r²SCAN+rVV10 single point with band energies, 3 runs (11 atoms, 108 k-points): from 10 s (bands at 18 k-points) to 29 s (bands at 154 k-points) on 16 vCPUs (Intel Xeon), summing to 51 s.", "Together these used 34 vCPU-minutes."]}}